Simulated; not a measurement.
{"formula": "Cs2MgSnS4", "space_group": "I-4", "property": "orbital make-up of the electronic states", "method": {"name": "r²SCAN+rVV10, with Löwdin's projections of the states", "program": "our DFT code", "known_error": "In our tests on 61 crystals, our DFT code and VASP agreed within 0.05 eV on a centre and 1 point on a share nine times in ten, but another choice of orbitals often changes a share by 10 to 60% of itself, and typically moves a centre by 0.1 eV, or by 0.3 for an early metal's d and 0.7 for a metal's p."}, "notes": ["Our DFT code projects the states on free atoms' orbitals, made orthogonal by Löwdin's method, and our own script averages over energy, so counts and shares are approximate.", "A shell's centre is the mean energy of the middle 80% of its filled states, over all its element's atoms, and its marks are the means around their 10% and 90% points. Its count includes its share of the bonds, so a formally empty shell has one too.", "Energies are from the valence-band top, and states are counted down to −17 eV. A shell may have gaps between its marks, so its centre is a mean and needn't be a level. Weight in a distant band can pull a mark far out, and the centre too.", "The shares of the highest filled and the lowest empty state are means over any states that are degenerate with them. Those within 0.3 eV can differ, since a flatter band nearby can outweigh that state.", "The rest of the states lies in shells that aren't named, such as most elements' outer s, or in no orbital, as between the atoms. At the lowest empty state it is so large that the named shells are a poor description. Most metals' empty p shells aren't projected on, so their neighbours' counts and shares take in part of that weight.", "The empty d shell of Cs isn't projected on, so the other atoms' shares take in part of that weight.", "These states are calculated without spin–orbit coupling, which would split Cs 5p and Sn 5p.", "The remaining notes are on the crystal's structure and ground state.", "The gap in r²SCAN+rVV10 is typically 20 to 30% too narrow, by our tests."], "values": {"filled_shells": {"Cs 5p": {"electrons_per_atom": 6.0, "centre_eV": -7.16, "lower_mark_eV": -7.4, "upper_mark_eV": -6.9}, "Sn 5s": {"electrons_per_atom": 1.1, "centre_eV": -7.69, "lower_mark_eV": -12.2, "upper_mark_eV": -5.4}, "Sn 5p": {"electrons_per_atom": 2.0, "centre_eV": null, "lower_mark_eV": null, "upper_mark_eV": -1.7}, "S 3p": {"electrons_per_atom": 5.1, "centre_eV": -1.13, "lower_mark_eV": -3.6, "upper_mark_eV": -0.2}}, "shares_within_0.3_eV_of_the_valence_band_top_percent": {"S 3p": 96, "the rest": 4}, "shares_within_0.3_eV_of_the_conduction_band_bottom_percent": {"S 3p": 40, "Sn 5s": 24, "the rest": 36}, "shares_of_the_highest_filled_state_percent": {"S 3p": 97, "the rest": 3}, "shares_of_the_lowest_empty_state_percent": {"S 3p": 32, "Sn 5s": 19, "the rest": 50}}, "structure": {"cell": {"a": 7.541, "c": 8.73}, "sites": [["Cs", "2a", 0, 0, 0], ["Cs", "2c", 0, 0.5, 0.25], ["Mg", "2b", 0, 0, 0.5], ["Sn", "2d", 0, 0.5, 0.75], ["S", "8g", 0.1397, 0.2614, 0.613]], "relaxed_in": "r²SCAN+rVV10", "starting_structure": "a calculated one from the Alexandria database"}, "ground_state": {"method": "r²SCAN+rVV10", "program": "our DFT code", "energy_above_hull_meV_per_atom": 36, "magnetic_order": "none"}, "notes_on_the_results": {"notes": ["Part of Sn 5p lies far down, among the s bands, which pull its lower mark down to −11.3 eV, and can pull its centre too, which comes out at −5.00 eV, so neither is given as a value.", "The highest energy at which Cs 5p holds most of the states is −6.90 eV, and the next band begins 0.85 eV above that."]}, "run_times": {"this_property": ["Our DFT code, r²SCAN+rVV10 single point with density of states (8 atoms, 5×5×5 k-mesh, 11×11×11 k-mesh for the density of states): 17 s on 16 vCPUs (AMD EPYC)."]}}